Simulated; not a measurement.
{"material": "amorphous Sb₃₆Ge₁₀Te₅₄", "nominal_atomic_percent": {"Ge": 10.0, "Sb": 36.0, "Te": 54.0}, "how_its_cells_were_made": "A learned potential (a NEP) cooled 6 melts of about 100 atoms (starting temperature 1200 K) at 2.1 K/ps, under 0.3 GPa, and another, PET-MAD, annealed them. VASP, in r²SCAN+rVV10 without spin, then relaxed each glass's atoms and volume at 0 K. The melts were cooled under a load, which was chosen to bring six trial glasses near their measured densities. So fast a quench leaves more disorder than a real glass has, and the composition may really crystallise or unmix.", "remarks": ["Some of these results are doubtful; see the notes after them."], "cell": "Number 5 of 5. One cell's values scatter about the glass's.", "atoms_in_the_cell": {"Ge": 10, "Sb": 36, "Te": 54}, "structure": {"method": "A learned potential's quench, last relaxed in r²SCAN+rVV10 by our DFT code.", "cubic_cell_side_angstrom": 15.014, "positions_angstrom": {"Ge": [[5.56, 10.47, 8.88], [11.09, 2.4, 9.9], [5.47, 14.67, 8.48], [4.71, 2.37, 11.61], [4.51, 2.99, 7.87], [0.04, 1.39, 12.57], [12.66, 8.74, 7.24], [9.95, 1.52, 13.2], [8.13, 12.51, 3.4], [13.8, 7.27, 13.41]], "Sb": [[1.3, 11.14, 6.56], [1.89, 6.33, 7.07], [0.0, 4.41, 1.14], [12.13, 10.24, 12.23], [11.92, 4.98, 14.42], [4.82, 4.56, 5.67], [11.33, 12.71, 2.04], [0.23, 1.66, 5.65], [1.98, 4.69, 3.24], [6.48, 3.31, 14.28], [2.14, 4.77, 14.22], [12.7, 1.33, 4.09], [11.95, 5.85, 5.18], [11.62, 6.74, 1.77], [7.78, 8.97, 0.83], [5.44, 12.42, 15.0], [8.51, 3.27, 6.41], [1.76, 14.68, 9.32], [9.55, 6.13, 13.18], [7.81, 9.22, 12.26], [5.03, 7.76, 3.99], [13.47, 11.73, 10.06], [14.52, 7.31, 8.64], [13.81, 11.73, 14.07], [6.02, 6.19, 9.69], [5.73, 12.21, 4.68], [7.49, 0.69, 0.4], [13.0, 0.98, 8.59], [8.57, 12.48, 7.47], [2.18, 14.8, 1.11], [12.15, 12.4, 5.93], [2.29, 10.79, 2.08], [10.17, 4.83, 9.16], [5.15, 6.71, 1.27], [3.53, 8.23, 12.31], [5.11, 10.24, 2.52]], "Te": [[12.58, 4.44, 7.61], [9.45, 0.31, 9.97], [12.13, 14.25, 10.76], [4.39, 3.98, 1.56], [7.15, 5.83, 6.63], [11.04, 0.55, 6.22], [10.07, 10.92, 4.26], [1.96, 7.99, 4.8], [2.2, 1.86, 3.56], [11.33, 10.59, 8.52], [2.85, 7.99, 0.13], [6.54, 14.31, 13.14], [6.99, 10.26, 6.4], [10.46, 2.85, 0.65], [9.29, 14.87, 3.23], [13.54, 13.65, 3.61], [3.59, 12.27, 7.96], [14.7, 13.47, 7.27], [10.03, 4.18, 4.12], [2.43, 12.26, 14.61], [5.23, 10.6, 12.23], [6.73, 2.15, 9.05], [13.24, 10.5, 1.52], [3.94, 7.97, 8.83], [0.84, 9.78, 9.05], [8.28, 4.67, 1.02], [11.44, 6.6, 10.99], [10.36, 7.67, 6.58], [7.08, 12.76, 9.83], [2.24, 13.27, 3.53], [8.42, 11.8, 0.8], [0.41, 2.18, 9.75], [3.3, 0.85, 7.01], [2.63, 2.0, 13.53], [7.97, 8.41, 9.59], [5.32, 14.67, 1.96], [0.37, 5.5, 12.1], [12.15, 14.42, 14.7], [9.54, 11.52, 11.99], [0.3, 9.47, 12.87], [8.05, 7.82, 3.33], [6.46, 2.56, 4.54], [13.66, 9.98, 5.16], [10.56, 8.54, 14.86], [14.42, 7.23, 1.23], [7.19, 14.55, 6.22], [12.21, 2.66, 12.26], [14.38, 0.84, 0.6], [0.3, 13.75, 11.84], [8.39, 3.55, 12.05], [3.37, 4.11, 9.91], [4.04, 14.77, 11.09], [5.63, 6.36, 12.61], [0.02, 4.49, 5.45]]}}, "density": {"method": "The volume that VASP's r²SCAN+rVV10 gave after the learned potential's quench.", "known_error": "It was about 4% under the measured density in 32 chalcogenide glasses and films.", "g_per_cm3": 5.89}, "thermal_conductivity": {"method": "Calculated by the harmonic theory of Allen and Feldman, in r²SCAN+rVV10 without spin, by our plane-wave PAW DFT code. That relaxed the cell's atoms again at its volume, to 0.003 eV/Å, and found its force constants by perturbation theory, at 300 eV and Γ. They were interpolated to 4×4×4 wavevectors. The long-ranged forces of the Born charges are left out in this cell, where the filled and empty levels at that k-point, which may be a defect's, lie within 0.5 eV, and the levels there are smeared by 0.05 eV. A mode's diffusivity sums its couplings to the others by the heat flux, and we gave that sum's delta function a Gaussian's standard deviation of 0.28 meV, which is four spacings of the lower half of the modes. The modes have Bose–Einstein statistics, and the structure is frozen at every temperature. Anharmonicity, the long free paths of sound waves, any electrons' heat and a film's interfaces are left out.", "known_error": "It usually reads low, and it failed its check on changes. For about 35 chalcogenide glasses and films at room temperature, it gave a median of about 0.75 of the measured value, and 0.6 to 1.15 for eight in ten. Most bulk selenides read about 0.7, as did Ge₂Sb₂Te₅, the best-measured film, while one laboratory's films and two Te-rich glasses mostly read high. It followed the changes among bulk Ge–Ga–Se glasses, but among like tellurides it did worse than assuming none. Other temperatures are unchecked, and many such glasses soften or crystallise below 600 K.", "at_300_k_w_per_m_k": 0.163, "along_x_y_and_z_at_300_k_w_per_m_k": [0.178, 0.157, 0.155], "by_temperature_w_per_m_k": {"100 K": 0.153, "150 K": 0.159, "200 K": 0.161, "250 K": 0.162, "300 K": 0.163, "400 K": 0.164, "500 K": 0.164, "600 K": 0.164}}, "notes_on_the_results": {"remarks": ["5 of the 6 melts showed Bragg peaks at first, and ended amorphous only when cooled again, faster.", "1 of the 6 melts ended with crystallites or stacked layers, and is left out."]}, "run_times": ["r²SCAN+rVV10 relaxation, perturbation theory and Allen–Feldman sums in our DFT code (100 atoms): 3,370 s on 16 vCPUs (AMD EPYC)."]}